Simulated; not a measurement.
{"formula": "MgPd9In2", "space_group": "P4/mmm", "property": "optical response and colour of a metal", "method": {"name": "r²SCAN", "program": "dft", "known_error": "In our tests on 21 metals, its reflectance near 633 nm missed the measured one by 4 percentage points in the median, but by 19 to 28 in copper, TiN and AuAl₂, and in an earlier test by 38 in VN."}, "notes": ["The spectrum is that of independent particles, without local fields or spin–orbit coupling. The free electrons' damping isn't calculated, but taken as 0.1 eV. The transitions between bands are smeared by 0.1 eV, and their lifetimes, which would smooth peaks and dips, are left out.", "A reflectance is a flat surface's at normal incidence, and the colour is that of its mirror reflection in daylight. They and ε are means over polarisations. The film is free-standing and has that mean ε, and the sunlight is AM1.5G. The sphere is far smaller than the wavelength, and a value for a range is a mean over photon energy.", "The lowest plasmon is taken as the first energy at which ε₁ rises through zero with an ε₂ under 2, or under 5 if that zero is sharp."], "structure": {"cell": {"a": 3.977, "c": 11.929}, "sites": [["Mg", "1a", 0, 0, 0], ["Pd", "1c", 0.5, 0.5, 0], ["Pd", "2e", 0, 0.5, 0.5], ["Pd", "2h", 0.5, 0.5, 0.331], ["Pd", "4i", 0, 0.5, 0.1629], ["In", "2g", 0, 0, 0.331]], "relaxed_in": "r²SCAN", "starting_structure": "a calculated one from the Alexandria database"}, "values": {"unscreened_plasma_energy_of_free_electrons_eV": 4.83, "least_unscreened_plasma_energy_over_polarisations_eV": 4.57, "polarisation_of_plasmon_and_onset": "none, as they are those of the mean ε", "lowest_plasmon_eV": null, "interband_onset_eV": null, "reflectance_percent": {"450 nm": 61, "550 nm": 65, "633 nm": 64, "650 nm": 63}, "permittivity_at_633_nm": {"ε1": -7.6, "ε2": 26}, "interband_ε2": {"0.5 eV": 85, "0.75 eV": 43, "1 eV": 26, "1.25 eV": 19, "1.5 eV": 24, "2 eV": 25, "3 eV": 9.4, "5 eV": 5.0}, "plasmonic_quality_−ε1/ε2_at_633_nm": 0.3, "colour_CIELAB": {"L*": 84, "a*": -2, "b*": 3, "C*": 4}, "sunlight_absorbed_by_an_opaque_piece_percent": 35, "daylight_through_a_10_nm_film_percent": 20, "width_of_hyperbolic_range_eV": 0.0, "absorption_of_a_small_sphere_in_water_um2_per_um3": {"400 to 700 nm": 17, "700 to 1350 nm": 5.3}, "mean_interband_ε2_from_800_to_2500_nm": 34}, "ground_state": {"method": "r²SCAN", "program": "dft", "energy_above_hull_meV_per_atom": 27, "magnetic_order": "none"}, "notes_on_the_results": {"notes": ["The free electrons' plasma energy is 4.83 eV (5.0 across c and 4.6 along c). The mean ε₁ first rises through zero at 1.48 eV, but with an ε₂ of 24 that is too damped to count as a plasmon. The mean ε has no plasmon up to 24 eV.", "Up to 8 eV, the mean ε₂ of the transitions between bands has a local peak of 28 at 1.8 eV. It is already over 1 at 0.3 eV, the lowest energy that is looked at, so no onset is given.", "The absorption of a small sphere of it in water has no strong, clear peak between 0.5 and 5 eV, but rises to 99 μm² per μm³ by 5 eV. The sphere's plasmon needs ε₁ near −3.5 and a small ε₂.", "From 1.44 eV to 1.68 eV, ε₁ is negative for one polarisation and positive for another, and that is the widest of several such stretches. But to count as hyperbolic it has to be larger in size than ε₂ in both, and no such range is 0.05 eV wide. Within that stretch it comes nearest at 1.63 eV, where ε is −1.7 + 27i across c and 1.8 + 29i along c."]}, "run_times": {"this_property": ["r²SCAN single point with independent-particle optics (12 atoms, 324 k-points, 162-point k-mesh for the optics, 203 bands, k·p interpolation between the k-points): 5.3 min on 4 vCPUs (Intel Xeon)."]}}